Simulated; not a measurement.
{"formula": "BaCaPt10", "space_group": "Pmmm", "property": "electric field gradients and quadrupole couplings", "method": {"name": "r²SCAN", "program": "dft", "known_error": "These runs use's own PAW data, which differ from the ground state's."}, "notes": ["The gradients are for atoms at rest. Vzz is the tensor's principal value of largest size. A coupling is the size of eQVzz/h, for the isotope's tabulated quadrupole moment Q (Stone, IAEA, INDC(NDS)-0833, 2021). A site's number counts its element's sites in the structure's order.", "Spin–orbit coupling is left out, which can move the gradients at and beside Pt. In our tests it moved some heavy elements' by next to nothing, and Bi's in Bi₂Se₃ by over half."], "caution": "Some of these results are doubtful; see the notes after them.", "structure": {"cell": {"a": 4.357, "b": 5.458, "c": 9.469}, "sites": [["Ba", "1a", 0, 0, 0], ["Ca", "1g", 0, 0.5, 0.5], ["Pt", "1d", 0.5, 0, 0.5], ["Pt", "1f", 0.5, 0.5, 0], ["Pt", "2q", 0, 0, 0.3404], ["Pt", "2r", 0, 0.5, 0.176], ["Pt", "4v", 0.5, 0.2521, 0.2558]], "relaxed_in": "r²SCAN", "starting_structure": "a calculated one from the Alexandria database"}, "values": {"sites": {"Ba": {"Vzz_1e21_V_per_m2": 10.7, "asymmetry": 0.04, "isotope": "137Ba", "quadrupole_coupling_size_MHz": 61.3, "highest_NQR_line_MHz": 30.7}, "Ca": {"Vzz_1e21_V_per_m2": 3.23, "asymmetry": 0.1, "isotope": "43Ca", "quadrupole_coupling_size_MHz": 3.19, "highest_NQR_line_MHz": 0.682}, "Pt1": {"Vzz_1e21_V_per_m2": 12.7, "asymmetry": 0.79, "Vzz_axis": "along b"}, "Pt2": {"Vzz_1e21_V_per_m2": -14.3, "asymmetry": 0.97}, "Pt3": {"Vzz_1e21_V_per_m2": -11.1, "asymmetry": 0.13, "Vzz_axis": "along a"}, "Pt4": {"Vzz_1e21_V_per_m2": -12.8, "asymmetry": 0.19, "Vzz_axis": "along a"}, "Pt5": {"Vzz_1e21_V_per_m2": 13.6, "asymmetry": 0.87, "Vzz_axis": "at 90° to its shortest bond (to Pt)"}}}, "ground_state": {"method": "r²SCAN", "program": "dft", "energy_above_hull_meV_per_atom": 5, "magnetic_order": "none"}, "notes_on_the_results": {"notes": ["By Löwdin's projections in the DFT code, Pt2's d orbitals hold 8.96 electrons, and dxy + dx²−y² − (dxz + dyz)/2 − dz² is +0.20, with z along the axis of Vzz; Pt4's d orbitals hold 9.00 electrons, and dxy + dx²−y² − (dxz + dyz)/2 − dz² is +0.30, with z along the axis of Vzz; Pt5's d orbitals hold 8.93 electrons, and dxy + dx²−y² − (dxz + dyz)/2 − dz² is −0.24, with z along the axis of Vzz. These counts move charge from anions to cations, so they compare only between sites with like neighbours, and to about 0.03 electron. A positive imbalance makes Vzz more positive, but uneven p orbitals, which aren't counted, often outweigh it.", "The gradient at Pt1, Pt2, Pt3, Pt4 and Pt5 is what is left of large parts that cancel.", "At Ba and Ca, a coarser mesh of k-points may change the gradient by up to a quarter, or by 0.04 × 10²¹ V/m² where it is small.", "We haven't compared a gradient at Pt1, Pt2, Pt3, Pt4 and Pt5 with measurement, so the known error doesn't cover it.", "Where the asymmetry is near 1, Vzz's sign and axis say little."]}, "run_times": {"this_property": ["r²SCAN single point with electric field gradients (12 atoms, 880 k-points): 2.7 min on 4 vCPUs (Intel Xeon).", "r²SCAN single point with electric field gradients on a coarser k-mesh as a check (12 atoms, 392 k-points): 29 s on 4 vCPUs (Intel Xeon).", "r²SCAN single point (12 atoms, 392 k-points): 58 s on 4 vCPUs (AMD EPYC).", "Together these used 17 vCPU-minutes."]}}